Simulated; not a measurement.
{"formula": "La2MgPd", "space_group": "P4/mmm", "property": "orbital make-up of the electronic states", "method": {"name": "r²SCAN, with Löwdin's projections of the states", "program": "our DFT code", "known_error": "In our tests on 61 crystals, our DFT code and VASP agreed within 0.05 eV on a centre and 1 point on a share nine times in ten, but another choice of orbitals often changes a share by 10 to 60% of itself, and typically moves a centre by 0.1 eV, or by 0.3 for an early metal's d and 0.7 for a metal's p."}, "notes": ["Our DFT code projects the states on free atoms' orbitals, made orthogonal by Löwdin's method, and our own script averages over energy, so counts and shares are approximate.", "A shell's centre is the mean energy of the middle 80% of its filled states, over all its element's atoms, and its marks are the means around their 10% and 90% points. Its count includes its share of the bonds, so a formally empty shell has one too.", "Energies are from the Fermi level, and states are counted down to −12 eV, or −17 for La 5d. A shell may have gaps between its marks, so its centre is a mean and needn't be a level. Weight in a distant band can pull a mark far out, and the centre too.", "Densities of states are of both spins, and are converged to about 5%, except beside narrow peaks and in dips. Those at the Fermi level are averaged over about 0.1 eV, so beside a steep edge they take in its tail.", "The rest of the states lies in shells that aren't named, such as most elements' outer s, or in no orbital, as between the atoms. Most metals' empty p shells aren't projected on, so their neighbours' counts and shares take in part of that weight.", "The d shell of La is wide enough to take in part of the neighbours' states, so its weight in the filled states and at the Fermi level can be too high.", "The f shell of La is empty in the free atom, so its count is mixed in from other states, and its weight in the filled states and at the Fermi level depends much on the projection."], "values": {"filled_shells": {"La 5d": {"electrons_per_atom": 2.4, "centre_eV": -1.61, "lower_mark_eV": -3.6, "upper_mark_eV": -0.2}, "La 4f": {"electrons_per_atom": 0.2, "centre_eV": -1.41, "lower_mark_eV": -3.4, "upper_mark_eV": -0.1}, "Pd 4d": {"electrons_per_atom": 9.2, "centre_eV": -3.18, "lower_mark_eV": -3.7, "upper_mark_eV": -2.5}}, "states_at_the_fermi_level_per_eV_per_atom": 0.81, "mean_states_per_eV_per_atom_in_ranges_from_the_fermi_level": {"−1.5 to 0 eV": 0.66, "−0.3 to 0 eV": 1.04, "0 to 0.3 eV": 0.86, "0 to 1.5 eV": 1.13}, "shares_at_the_fermi_level_percent": {"La 5d": 67, "La 4f": 7, "Pd 4d": 6, "the rest": 20}, "states_at_the_fermi_level_per_eV_per_atom_of_its_element": {"La 5d": 1.1, "La 4f": 0.11, "Pd 4d": 0.19}}, "structure": {"cell": {"a": 3.785, "c": 7.863}, "sites": [["La", "2g", 0, 0, 0.2845], ["Mg", "1c", 0.5, 0.5, 0], ["Pd", "1d", 0.5, 0.5, 0.5]], "relaxed_in": "r²SCAN", "starting_structure": "a calculated one from the Alexandria database"}, "ground_state": {"method": "r²SCAN", "program": "our DFT code", "energy_above_hull_meV_per_atom": 74, "magnetic_order": "none"}, "notes_on_the_results": {"notes": ["Within 1.5 eV of the Fermi level the density of states, per eV and atom and averaged over about 0.1 eV, is highest (2.01) at the upper end of that range. Within 1.5 eV of the Fermi level it is lowest (0.10) at the lower end of that range."]}, "run_times": {"this_property": ["Our DFT code, r²SCAN single point with density of states (4 atoms, 405 k-points, 2,601-point k-mesh for the density of states): 46 s on 4 vCPUs (Intel Xeon)."]}}